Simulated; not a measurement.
{"material": "amorphous SiO₂/largely crystalline HfO₂ with an oxide layer of 50% B and 50% Ra", "family": "dipole layers between amorphous silica and largely crystalline hafnia", "design": {"dopant": "Ra", "codopant": "B", "share": 50}, "added_cations_1e14_per_cm2": {"B": 3.63, "Ra": 3.63}, "method": "Learned potentials made this structure. NEP89 quenched the two films, and PET-MAD relaxed them, and then, with every mass set to 25 u, melted the middle of the stack at 5000 K, held it at 3200 K for 4.5 ps, cooled it to 1400 K in 9 ps and then to 100 K, and relaxed it. r²SCAN at 500 eV (PAW, Γ point, dipole correction) then relaxed it for up to 12 steps, towards 0.12 eV/Å. Atoms tagged 0 stayed where the potentials put them, and those tagged 2 moved as one body. The undoped stacks' and crystalline oxides' values were calculated beforehand in the DFT code, with the same PAW files. A threshold shift is the vacuum step of a blank, which is the same stack with a layer of HfO₂, less this stack's.", "check_against_measurements": "This method missed its check: for six elements, differences between mean shifts were 0.32 V off, where 0.25 was allowed and predicting no change gives 0.44. That supports a large change's direction, and not its size. The other quantities are unchecked. No measured shift was compared for B. No measured shift was compared for Ra.", "limits": "There is no silicon channel, gate metal or fixed charge, and the layer was put at the interface by hand. The potentials have no explicit long-range electrostatics. PET-MAD's energies favour large dipoles more than r²SCAN's do, so it probably exaggerates differences between layers. The slab's free faces can set its gap. The melt's height is fixed by an assumed volume for each oxide, which the added thickness mostly repeats.", "note": "This is one small glass. Its step scatters from glass to glass by 0.6 to 1.2 V, depending on the layer, so only the mean of many is a prediction. A state's shares are as the DFT code divides it among the atoms, and another division would give other shares.", "zero_of_the_shifts": "The blank only adds HfO₂ to HfO₂, which should shift nothing, yet its vacuum step lies 0.26 ± 0.05 V from that of the stack with no layer, for an unknown cause. So the zero of these shifts is unsure by about that much, and those from the blank were mostly more negative than the measured ones.", "threshold_shift_of_all_cells_V": {"mean": -0.933, "standard_error": 0.08, "cells": 128, "mean_from_the_stack_with_no_layer": -0.669}, "r2SCAN": {"vacuum_step_hafnia_less_silica_eV": -2.093, "slab_gap_eV": 3.842, "highest_filled_state_shares": {"O": 0.95, "Si": 0.03, "Hf": 0.01, "Ra": 0.01, "B": 0.01}, "lowest_empty_state_shares": {"O": 0.39, "Si": 0.0, "Hf": 0.61, "Ra": 0.0, "B": 0.0}, "threshold_shift_V": 1.127, "largest_force_left_eV_per_angstrom": 0.304, "dopants": {"B": {"effective_coordination_number": 2.9, "oxygen_bond_angstrom": 1.371, "share_of_its_oxygens_on_Si": 0.33, "share_of_its_oxygens_on_Hf": 0.58}, "Ra": {"effective_coordination_number": 6.52, "oxygen_bond_angstrom": 2.776, "share_of_its_oxygens_on_Si": 0.39, "share_of_its_oxygens_on_Hf": 0.7}}, "Si_O_Si_bridges": 44, "oxygens_on_one_Si": 9, "O_O_bonds": 0}, "HSE06_on_that_structure": {"vacuum_step_hafnia_less_silica_eV": -2.233, "slab_gap_eV": 4.926}, "structure_from_the_learned_potentials": {"cell_angstrom": [10.5, 10.5, 29.0], "elements": "O Si Si Si O O O Si O O O O O O O Si O O Si Si O O Si O O Si O O Si O Si O Si O Si O O O Si O O O O O Si Si O O O Si O O O O Si O O Si O O O O O Si O Si O Si Si Si O O O O Hf O O O Hf Hf O Hf O Hf Hf O O Hf O O O O Hf O O O O Hf Hf O O O Hf O O Hf O O O O Hf O Hf Hf O O Hf Hf Hf O O O O O O O O O Hf O O Hf Hf Hf Hf O O O O Hf O O O O O O O O Ra Ra O Ra Ra B B B O B O O O O", "tags": "000101011001010100111011011100010111100000010000100101010111101011000101121212111112222212121112122222221121222112121211212212111121221211222111111111111111111111", "positions_angstrom": [[7.743, 0.365, 5.405], [9.655, 6.299, 8.024], [7.18, 1.645, 6.28], [6.357, 9.518, 11.253], [1.966, 5.513, 5.607], [3.004, 4.005, 9.658], [10.245, 7.582, 7.239], [1.583, 8.984, 10.028], [0.571, 10.262, 10.412], [6.762, 8.245, 5.211], [7.498, 1.3, 7.858], [9.121, 8.837, 14.327], [8.402, 5.485, 7.373], [0.242, 5.387, 11.245], [0.429, 5.288, 7.946], [9.031, 9.437, 12.838], [3.124, 0.401, 6.632], [3.268, 7.054, 7.37], [3.471, 4.305, 11.192], [9.936, 6.886, 10.91], [7.225, 9.84, 9.913], [9.973, 4.476, 5.654], [5.25, 6.611, 10.882], [7.256, 4.249, 12.497], [5.882, 6.712, 7.198], [6.018, 3.212, 12.717], [7.45, 9.709, 12.471], [9.739, 0.505, 13.019], [1.796, 0.036, 7.502], [5.55, 1.588, 6.081], [4.544, 6.226, 7.956], [0.835, 7.581, 10.186], [3.195, 3.532, 8.048], [5.762, 8.009, 11.491], [0.567, 3.849, 11.565], [2.678, 1.182, 10.743], [5.673, 3.264, 14.346], [1.057, 1.199, 8.396], [6.973, 10.341, 8.407], [4.412, 6.795, 5.071], [4.245, 4.676, 7.574], [9.366, 8.758, 5.219], [4.045, 2.17, 8.157], [6.546, 5.655, 10.792], [7.913, 9.271, 5.8], [8.308, 4.665, 5.976], [7.144, 5.593, 5.172], [2.264, 9.379, 8.547], [10.124, 3.268, 12.793], [2.872, 6.86, 5.792], [5.365, 10.351, 8.049], [4.667, 6.792, 9.423], [7.734, 9.245, 7.449], [2.821, 9.065, 11.087], [6.051, 6.814, 5.586], [0.472, 2.626, 10.492], [7.751, 3.126, 5.95], [9.655, 1.999, 13.708], [9.706, 8.309, 11.868], [4.676, 3.376, 11.801], [4.006, 5.801, 11.596], [1.903, 3.441, 7.036], [5.066, 10.459, 11.118], [0.908, 4.65, 6.513], [9.126, 6.665, 9.504], [3.502, 10.47, 11.577], [0.64, 10.018, 6.53], [0.274, 8.526, 6.039], [4.538, 0.976, 7.199], [1.189, 1.229, 10.031], [1.712, 7.989, 5.401], [0.854, 2.21, 18.364], [5.997, 5.928, 18.293], [2.134, 5.727, 22.107], [9.935, 2.401, 19.795], [10.107, 2.232, 21.901], [8.229, 6.781, 16.899], [2.135, 9.228, 22.11], [4.657, 2.313, 19.887], [4.688, 5.674, 19.744], [7.209, 0.421, 16.297], [9.977, 5.676, 19.82], [3.416, 3.884, 19.792], [3.6, 9.226, 23.508], [6.265, 0.483, 22.406], [7.38, 2.234, 22.108], [4.852, 5.732, 21.924], [6.265, 7.481, 22.406], [6.434, 1.654, 12.662], [4.895, 0.48, 23.88], [0.793, 7.448, 20.225], [7.711, 3.983, 23.924], [9.952, 9.026, 19.849], [5.896, 3.927, 20.274], [9.742, 4.061, 16.012], [7.377, 9.233, 22.111], [0.698, 5.758, 18.197], [3.6, 2.226, 23.508], [8.857, 2.232, 23.488], [10.149, 7.482, 23.855], [7.709, 0.484, 23.923], [10.106, 5.731, 21.901], [3.599, 5.726, 23.506], [4.852, 9.232, 21.925], [0.772, 9.219, 18.395], [1.97, 0.494, 18.613], [2.452, 7.476, 23.924], [5.904, 9.098, 18.213], [2.452, 3.977, 23.924], [4.896, 7.478, 23.881], [1.02, 0.477, 22.389], [8.857, 4.121, 19.407], [2.081, 7.354, 18.423], [1.02, 3.976, 22.386], [3.385, 2.11, 17.87], [2.452, 0.476, 23.929], [7.03, 0.344, 18.291], [8.857, 5.73, 23.488], [1.975, 4.074, 18.304], [0.819, 4.031, 20.21], [10.151, 3.978, 23.857], [8.743, 7.265, 19.812], [10.148, 0.481, 23.856], [4.896, 3.98, 23.882], [5.99, 7.542, 20.3], [4.853, 2.233, 21.925], [6.027, 0.468, 20.187], [3.275, 9.258, 18.048], [4.64, 9.158, 19.808], [3.481, 7.469, 19.902], [2.135, 2.225, 22.11], [7.247, 7.516, 18.414], [1.02, 7.478, 22.386], [8.856, 9.231, 23.488], [6.436, 1.365, 14.65], [7.379, 5.732, 22.109], [0.485, 0.461, 20.216], [5.672, 2.023, 18.049], [7.71, 7.481, 23.923], [6.265, 3.982, 22.407], [10.105, 9.231, 21.901], [3.431, 0.498, 19.976], [8.466, 9.408, 18.538], [2.104, 0.02, 16.491], [1.588, 3.706, 16.278], [8.284, 2.121, 14.532], [8.59, 6.146, 11.974], [3.241, 5.691, 18.106], [9.72, 6.346, 14.639], [9.839, 10.253, 16.212], [2.14, 3.931, 12.102], [2.869, 2.25, 14.257], [7.441, 4.098, 17.136], [7.511, 5.382, 11.727], [2.551, 9.271, 16.789], [4.564, 1.841, 17.196], [2.127, 8.046, 16.415], [0.343, 3.359, 15.816], [8.539, 1.551, 18.732], [3.451, 0.207, 13.142], [4.747, 1.438, 15.943], [0.28, 2.154, 14.967]]}, "structure_after_r2SCAN": {"cell_angstrom": [10.5, 10.5, 29.0], "elements": "O Si Si Si O O O Si O O O O O O O Si O O Si Si O O Si O O Si O O Si O Si O Si O Si O O O Si O O O O O Si Si O O O Si O O O O Si O O Si O O O O O Si O Si O Si Si Si O O O O Hf O O O Hf Hf O Hf O Hf Hf O O Hf O O O O Hf O O O O Hf Hf O O O Hf O O Hf O O O O Hf O Hf Hf O O Hf Hf Hf O O O O O O O O O Hf O O Hf Hf Hf Hf O O O O Hf O O O O O O O O Ra Ra O Ra Ra B B B O B O O O O", "tags": "000101011001010100111011011100010111100000010000100101010111101011000101121212111112222212121112122222221121222112121211212212111121221211222111111111111111111111", "positions_angstrom": [[7.743, 0.365, 5.405], [9.655, 6.299, 8.024], [7.18, 1.645, 6.28], [6.244, 9.516, 11.133], [1.966, 5.513, 5.607], [2.919, 4.007, 9.635], [10.245, 7.582, 7.239], [1.554, 8.978, 10.052], [0.549, 10.256, 10.386], [6.762, 8.245, 5.211], [7.498, 1.3, 7.858], [8.994, 8.727, 14.107], [8.402, 5.485, 7.373], [0.01, 5.36, 11.144], [0.429, 5.288, 7.946], [8.788, 9.404, 12.683], [3.124, 0.401, 6.632], [3.268, 7.054, 7.37], [3.266, 4.371, 11.186], [9.771, 6.899, 10.883], [7.26, 9.806, 9.901], [9.973, 4.476, 5.654], [5.113, 6.616, 10.906], [6.935, 4.426, 12.781], [5.882, 6.712, 7.198], [5.837, 3.219, 12.683], [7.129, 9.772, 12.511], [9.51, 0.427, 12.688], [1.796, 0.036, 7.502], [5.55, 1.588, 6.081], [4.544, 6.226, 7.956], [0.795, 7.585, 10.298], [3.195, 3.532, 8.048], [5.606, 8.048, 11.462], [0.324, 3.839, 11.501], [2.6, 1.21, 10.884], [5.381, 2.868, 14.231], [1.057, 1.199, 8.396], [6.973, 10.341, 8.407], [4.412, 6.795, 5.071], [4.245, 4.676, 7.574], [9.366, 8.758, 5.219], [4.045, 2.17, 8.157], [6.408, 5.66, 10.898], [7.913, 9.271, 5.8], [8.308, 4.665, 5.976], [7.144, 5.593, 5.172], [2.264, 9.379, 8.547], [9.808, 3.194, 12.643], [2.872, 6.86, 5.792], [5.365, 10.351, 8.049], [4.635, 6.785, 9.416], [7.734, 9.245, 7.449], [2.757, 9.13, 11.176], [6.051, 6.814, 5.586], [0.384, 2.604, 10.437], [7.751, 3.126, 5.95], [9.288, 1.851, 13.477], [9.32, 8.377, 11.557], [4.441, 3.472, 11.853], [3.795, 5.882, 11.566], [1.903, 3.441, 7.036], [5.003, 10.448, 10.691], [0.908, 4.65, 6.513], [9.048, 6.695, 9.453], [3.596, 10.499, 11.47], [0.64, 10.018, 6.53], [0.274, 8.526, 6.039], [4.538, 0.976, 7.199], [1.141, 1.227, 10.034], [1.712, 7.989, 5.401], [0.349, 1.706, 18.042], [5.527, 5.393, 18.002], [1.586, 5.197, 21.803], [9.393, 1.888, 19.452], [9.56, 1.702, 21.596], [7.781, 6.311, 16.654], [1.587, 8.698, 21.806], [4.189, 1.784, 19.56], [4.217, 5.156, 19.43], [6.647, -0.024, 15.883], [9.437, 5.149, 19.505], [2.926, 3.35, 19.52], [3.053, 8.696, 23.203], [5.717, -0.046, 22.101], [6.833, 1.705, 21.804], [4.305, 5.203, 21.619], [5.717, 6.952, 22.102], [6.396, 1.795, 12.267], [4.348, -0.05, 23.576], [0.275, 6.938, 19.942], [7.163, 3.454, 23.62], [9.436, 8.524, 19.518], [5.388, 3.4, 20.003], [9.418, 3.771, 15.742], [6.83, 8.703, 21.806], [0.225, 5.264, 17.944], [3.053, 1.696, 23.203], [8.31, 1.702, 23.184], [9.602, 6.952, 23.551], [7.162, -0.045, 23.619], [9.558, 5.201, 21.596], [3.052, 5.197, 23.201], [4.305, 8.702, 21.62], [0.267, 8.711, 18.094], [1.497, -0.014, 18.307], [1.905, 6.946, 23.62], [5.393, 8.592, 17.874], [1.905, 3.447, 23.619], [4.348, 6.948, 23.577], [0.473, -0.053, 22.084], [8.356, 3.593, 19.068], [1.59, 6.843, 18.187], [0.473, 3.447, 22.082], [2.928, 1.576, 17.601], [1.904, -0.054, 23.624], [6.504, -0.157, 17.853], [8.31, 5.201, 23.184], [1.492, 3.576, 18.064], [0.296, 3.506, 19.929], [9.603, 3.448, 23.552], [8.234, 6.753, 19.522], [9.6, -0.048, 23.552], [4.348, 3.45, 23.578], [5.48, 7.031, 20.005], [4.306, 1.704, 21.62], [5.516, -0.056, 19.874], [2.775, 8.721, 17.774], [4.152, 8.656, 19.489], [2.986, 6.97, 19.648], [1.588, 1.696, 21.806], [6.755, 7.009, 18.109], [0.472, 6.948, 22.082], [8.309, 8.701, 23.184], [5.951, 0.857, 14.093], [6.832, 5.202, 21.805], [-0.024, -0.054, 19.913], [5.218, 1.546, 17.734], [7.163, 6.951, 23.618], [5.717, 3.452, 22.102], [9.558, 8.702, 21.596], [2.92, -0.031, 19.696], [7.936, 8.914, 18.247], [1.642, -0.517, 16.197], [1.258, 3.363, 16.045], [7.934, 1.692, 14.33], [8.462, 6.129, 12.063], [2.764, 5.193, 17.869], [9.694, 6.261, 14.767], [9.395, 10.275, 16.022], [1.899, 4.0, 12.047], [2.561, 2.152, 14.006], [6.951, 3.63, 16.535], [7.329, 5.433, 11.898], [2.042, 8.729, 16.51], [4.108, 1.359, 16.871], [1.605, 7.496, 16.155], [0.005, 3.056, 15.547], [8.06, 1.018, 18.329], [4.117, 0.248, 13.004], [4.268, 1.028, 15.609], [-0.038, 1.9, 14.69]]}, "run_times": ["melt and quench of 2 cells with the learned potential PET-MAD, 64 runs (162 atoms): 3,363 to 5,382 s each on 4 vCPUs (AMD EPYC).", "r²SCAN relaxation, 128 runs (162 atoms): 277 to 1,927 s each on 16 vCPUs (AMD EPYC, Intel Xeon).", "HSE06 single point, 4 runs (162 atoms): 402 to 919 s each on 16 vCPUs (AMD EPYC, Intel Xeon)."]}